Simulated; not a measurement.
{"formula": "Zn3In2Ga4", "space_group": "Fmmm", "property": "plasma frequency and Fermi velocity", "method": {"name": "r²SCAN", "program": "The DFT code and BoltzTraP2 26.3.1", "known_error": "In our tests on 28 metals, its plasma frequencies missed the measured ones by 13% in the median and were mostly too high, most of all in the magnets Fe and FeSn, at 1.7 and 2.6 times the measured."}, "notes": ["BoltzTraP2 interpolated the bands from 3900 irreducible k-points. The sums over the Fermi surface are at 300 K, without spin–orbit coupling. The plasma frequency is Drude's, unscreened. All electrons are taken to have one mean free path λ, which isn't calculated. Correlations that make electrons heavier are left out."], "structure": {"cell": {"a": 4.84, "b": 11.873, "c": 11.969}, "sites": [["Zn", "4a", 0, 0, 0], ["Zn", "8e", 0.25, 0.25, 0], ["In", "8i", 0, 0, 0.3676], ["Ga", "16m", 0, 0.1624, 0.1803]], "relaxed_in": "r²SCAN", "starting_structure": "a calculated one from the Alexandria database"}, "values": {"plasma_frequency_eV": 8.11, "rms_fermi_velocity_1e5_m_per_s": 12.2, "resistivity_times_mean_free_path_1e-16_ohm_m2": 9.63, "lowest_plasma_frequency_eV": 7.87, "highest_plasma_frequency_eV": 8.42, "resistivity_times_mean_free_path_along_best_axis_1e-16_ohm_m2": 8.83, "resistivity_times_mean_free_path_along_worst_axis_1e-16_ohm_m2": 10.5}, "ground_state": {"method": "r²SCAN", "program": "dft", "energy_above_hull_meV_per_atom": 125, "magnetic_order": "none"}, "notes_on_the_results": {"notes": ["The plasma frequency is 8.42 eV along a, 8.02 along c and 7.87 along b, with a root mean square of 8.11. On their own k-mesh, these sums have 0.32 states per eV and atom at the Fermi level.", "The resistivity times λ is 8.83 × 10⁻¹⁶ Ω m² along a, 9.71 along c and 10.5 along b, with a harmonic mean of 9.63."]}, "run_times": {"this_property": ["r²SCAN single point with band energies (9 atoms, 256 k-points, bands at 99 k-points): 25 s on 4 vCPUs (AMD EPYC).", "r²SCAN single point with band energies, 11 runs (9 atoms, 256 k-points): from 12 s (bands at 200 k-points) to 29 s (bands at 1,300 k-points) on 16 vCPUs (AMD EPYC), summing to 3.4 min.", "BoltzTraP2, band interpolation and Boltzmann transport, 4 runs (9 atoms): from 17 s (10 bands, 561 irreducible k-points) to 24 s (10 bands, 1,408 irreducible k-points) on 4 vCPUs (AMD EPYC), summing to 83 s.", "BoltzTraP2, band interpolation and Boltzmann transport (9 atoms, 10 bands, 3,900 irreducible k-points): 65 s on 32 vCPUs (Intel Xeon).", "Together these used 96 vCPU-minutes."]}}